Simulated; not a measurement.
{"material": "amorphous Ga₉Se₉₁", "family": "selector and phase-change alloys", "design": {"base": "Se", "second": "Ga", "second_percent": 9, "third": null, "third_percent": 0, "fourth": null, "fourth_percent": 0}, "nominal_atomic_percent": {"Ga": 9.0, "Se": 91.0}, "method": "One cell of this glass, which learned potentials quenched from the melt and DFT then relaxed. One cell's values scatter about the glass's. The melts were cooled under a load, which was chosen to bring six trial glasses near their measured densities. So fast a quench leaves more disorder than a real glass has, and the composition may really crystallise or unmix. VASP then calculated the cells in r²SCAN+rVV10 at one k-point, without spin. A cell counts as relaxed if no force is over 0.15 eV/Å. A learned potential proposes how the ions follow a strain or a field, and directions in which it slides are pinned. That can leave one cell's modulus a fifth too high. The moduli are Voigt's averages, an upper bound. Neighbours are counted within 0.4 Å of the sum of their covalent radii but not across four-membered rings, and their means are over the atoms. The mean bond length averages each kind of bond's median. The formation energy is from the elements' crystals and molecules, whose runs had their own cutoff and k-meshes, with no correction. The electrons' responses are plain r²SCAN's. The spectrum is of independent electrons on a finer mesh, with the empty bands raised by HSE06's shift. Tauc's line is fitted where α is 100,000 to 400,000 per cm. The index is at 1550 nm, from that spectrum alone. The index leaves out the defects' absorption, below the Tauc gap or under 0.25 eV in r²SCAN. A nearly gapless cell's index can be a fifth from the others'.", "check_against_measurements": {"summary": "Against measurements on chalcogenide films and glasses, this method's mean error, and its root-mean-square error in a change, were: density 3% low and 4% (32 cases, and 1 with no value); Young's modulus 14% low and 20% (32 cases); index 7% high and 11% (18 cases); dielectric constant κ 4% high and 24% (8 cases, and 2 with no value); Tauc gap 22% low and 29% (27 cases). Over amorphous materials of all sorts, they were 1% high and 2% for 50 bond lengths, and 1% high and 13% for 53 coordination numbers. Between like materials the Tauc gap did no better than predicting no change. There were too few cases to judge dielectric constant κ. No formation energy or thermal conductivity was compared.", "properties": {"density": {"bar": "met", "least_change_taken_as_resolved": "10%"}, "Young's modulus": {"bar": "missed, with an error in a change of 20%, against a bar of 13% and 44% for predicting no change", "least_change_taken_as_resolved": "22%"}, "refractive index": {"bar": "missed, with an error in a change of 11%, against a bar of 3.5% and 22% for predicting no change", "least_change_taken_as_resolved": "13%"}, "mean bond length": {"bar": "missed, with an error in a change of 2.7% among films, against a bar of 2% and 22% for predicting no change", "least_change_taken_as_resolved": "4%"}, "mean coordination number": {"bar": "missed, with an error in a change of 13% (15% among films), against a bar of 10% and 69% for predicting no change", "least_change_taken_as_resolved": "17%"}}, "failed": {"Tauc gap, between like materials": "an error in a change of 29%, against a bar of 9% and 24% for predicting no change"}}, "atoms_in_the_cell": {"Ga": 10, "Se": 93}, "density_g_per_cm3": 4.279, "youngs_modulus_gpa": 11.219, "mean_coordination": 2.252, "mean_bond_length_angstrom": 2.376, "formation_energy_ev_per_atom": -0.069, "bulk_modulus_gpa": 11.681, "shear_modulus_gpa": 4.186, "failures": [], "structure_from_the_learned_potential": {"cubic_cell_side_angstrom": 14.608, "positions_angstrom": {"Ga": [[13.624, 13.855, 5.57], [11.958, 0.786, 8.632], [0.013, 12.873, 2.134], [3.399, 13.798, 1.498], [1.742, 1.274, 4.129], [2.165, 12.426, 5.176], [11.113, 12.186, 3.196], [10.476, 1.153, 5.187], [13.989, 2.982, 6.149], [11.171, 3.958, 6.695]], "Se": [[7.324, 10.669, 8.202], [3.956, 4.594, 13.542], [4.817, 1.988, 4.633], [12.245, 8.245, 12.466], [6.056, 2.443, 6.763], [4.646, 9.69, 2.323], [5.582, 3.468, 12.379], [3.932, 11.42, 8.029], [13.059, 11.12, 2.434], [7.56, 6.553, 11.368], [5.987, 0.192, 11.119], [4.489, 2.493, 8.516], [3.098, 1.448, 2.164], [8.201, 4.891, 4.865], [11.995, 2.942, 4.589], [14.176, 0.301, 3.422], [6.304, 8.342, 5.448], [4.202, 0.387, 9.544], [5.968, 3.426, 3.225], [5.268, 1.192, 13.09], [14.064, 0.854, 7.361], [11.805, 14.447, 0.411], [0.906, 13.258, 9.872], [5.954, 13.015, 4.605], [13.316, 13.101, 10.773], [11.12, 7.456, 1.751], [14.106, 7.588, 9.266], [0.208, 13.334, 14.345], [6.453, 7.293, 9.452], [11.229, 13.444, 5.381], [2.461, 5.235, 7.992], [12.504, 5.654, 1.931], [12.306, 9.491, 6.839], [9.804, 5.843, 6.283], [8.478, 9.615, 12.447], [8.56, 2.028, 14.208], [5.155, 5.738, 0.667], [2.641, 9.922, 9.416], [5.744, 13.301, 1.366], [9.959, 13.569, 1.57], [6.514, 5.193, 8.143], [0.011, 11.759, 5.845], [1.615, 1.691, 12.388], [2.847, 7.343, 7.115], [10.07, 1.849, 7.483], [9.015, 0.236, 12.708], [11.771, 1.943, 10.741], [10.595, 3.139, 14.246], [6.346, 10.075, 11.728], [2.175, 11.631, 10.953], [1.711, 7.098, 2.078], [11.837, 2.0, 1.3], [0.039, 7.045, 5.366], [7.725, 3.77, 9.656], [2.518, 13.392, 13.894], [0.433, 2.673, 10.585], [4.282, 5.046, 2.685], [9.477, 1.322, 10.715], [9.065, 11.359, 14.011], [13.493, 5.319, 14.361], [9.451, 10.145, 7.428], [5.586, 11.068, 0.668], [12.437, 10.053, 13.947], [8.959, 6.446, 1.368], [4.912, 6.578, 6.092], [13.195, 4.547, 7.75], [14.401, 8.311, 11.44], [0.63, 4.963, 11.073], [2.8, 5.422, 10.328], [11.838, 12.99, 8.973], [3.148, 8.388, 12.728], [8.131, 13.597, 4.228], [9.248, 10.65, 3.421], [2.232, 12.048, 2.73], [5.374, 8.442, 13.256], [9.309, 5.318, 10.404], [12.554, 7.845, 5.035], [8.367, 1.362, 4.092], [3.634, 10.633, 5.864], [1.288, 3.488, 4.897], [11.148, 11.772, 13.018], [7.501, 13.037, 8.091], [0.535, 8.282, 0.444], [0.626, 3.999, 0.532], [14.303, 9.579, 7.957], [9.479, 9.201, 5.234], [0.122, 1.864, 14.168], [2.025, 9.863, 14.227], [6.398, 8.301, 3.117], [2.698, 14.599, 5.935], [5.612, 13.651, 6.896], [9.153, 4.572, 2.701], [1.464, 8.383, 4.01]]}}, "structure_relaxed_by_dft": {"cubic_cell_side_angstrom": 14.613, "positions_angstrom": {"Ga": [[13.524, 13.733, 5.632], [12.014, 0.614, 8.776], [14.536, 12.864, 2.195], [3.318, 13.66, 1.58], [1.7, 1.084, 4.16], [2.01, 12.227, 5.236], [10.932, 12.358, 3.084], [10.574, 1.173, 5.392], [14.079, 2.84, 6.325], [11.346, 3.965, 6.936]], "Se": [[7.915, 10.803, 7.876], [3.867, 4.643, 13.653], [4.752, 2.014, 4.719], [11.883, 8.294, 12.162], [5.776, 2.459, 6.924], [4.575, 9.484, 2.35], [5.301, 3.392, 12.377], [4.279, 11.109, 7.96], [12.858, 11.207, 2.342], [7.584, 6.57, 11.651], [5.872, 0.193, 11.129], [4.105, 2.374, 8.571], [3.02, 1.321, 2.178], [8.403, 4.863, 5.169], [12.079, 2.961, 4.763], [14.09, 0.253, 3.514], [6.576, 8.581, 5.448], [4.049, 0.252, 9.605], [6.041, 3.399, 3.361], [5.109, 1.098, 13.136], [14.093, 0.67, 7.456], [11.82, 0.037, 0.428], [0.77, 13.217, 9.863], [5.691, 13.571, 4.628], [13.222, 12.573, 10.658], [10.929, 7.553, 1.655], [0.01, 7.544, 9.586], [0.125, 13.408, 14.407], [6.784, 7.335, 9.623], [11.115, 13.442, 5.372], [2.558, 5.543, 7.771], [12.608, 6.018, 1.825], [12.517, 8.389, 6.997], [9.974, 5.88, 6.576], [7.932, 10.543, 11.669], [8.535, 2.557, 14.153], [5.299, 5.641, 0.679], [2.694, 9.976, 9.337], [5.654, 13.078, 1.376], [9.885, 13.837, 1.492], [6.61, 5.232, 8.414], [14.426, 11.577, 5.833], [1.693, 1.723, 12.461], [2.955, 7.707, 6.981], [10.179, 1.851, 7.696], [8.852, 0.487, 12.972], [11.937, 1.596, 10.976], [10.719, 3.354, 14.123], [5.668, 10.569, 11.696], [2.221, 11.705, 10.872], [1.755, 6.84, 1.7], [11.808, 2.232, 1.271], [0.017, 6.249, 4.91], [7.733, 3.755, 9.887], [2.399, 13.352, 13.936], [0.728, 2.813, 10.605], [4.428, 5.058, 2.74], [9.579, 1.107, 10.879], [8.685, 11.702, 13.683], [13.52, 5.498, 14.22], [9.985, 10.2, 7.006], [5.396, 10.85, 0.635], [11.9, 9.967, 13.779], [8.894, 6.265, 1.555], [5.205, 6.941, 6.317], [13.421, 4.431, 7.96], [14.219, 8.553, 11.606], [1.232, 5.051, 11.113], [3.274, 5.485, 10.035], [11.77, 12.796, 8.85], [2.814, 8.447, 12.64], [7.772, 14.123, 3.669], [9.081, 10.835, 3.302], [2.082, 11.908, 2.747], [5.089, 8.521, 12.977], [9.332, 5.193, 10.806], [13.009, 7.942, 4.756], [8.31, 1.563, 4.63], [3.721, 10.601, 5.753], [1.412, 3.277, 5.077], [10.851, 11.889, 12.869], [7.972, 13.187, 7.763], [0.392, 8.483, 0.746], [0.522, 4.087, 0.471], [14.479, 9.298, 7.952], [9.846, 9.236, 4.803], [14.592, 1.967, 14.033], [1.864, 9.922, 14.279], [6.424, 8.252, 3.116], [2.663, 14.389, 5.961], [5.863, 13.761, 6.98], [9.344, 4.515, 2.991], [1.909, 7.302, 4.016]]}}, "run_times": ["melt and quench on a learned NEP in LAMMPS, and an anneal on PET-MAD-S 1.6, 6 runs (97 to 104 atoms): 726 to 1,216 s each on 4 vCPUs (AMD EPYC, Intel Xeon).", "r²SCAN+rVV10 relaxation in VASP, 6 runs (97 to 104 atoms): 976 to 2,460 s each on 16 vCPUs (AMD EPYC, Intel Xeon).", "a step, with no result, 3 runs: 87 to 125 s each on 16 vCPUs (AMD EPYC, Intel Xeon).", "r²SCAN+rVV10 elastic constants in VASP, 5 runs (97 to 104 atoms): 728 to 1,785 s each on 16 vCPUs (AMD EPYC, Intel Xeon).", "HSE06 levels in VASP, 3 runs (98 to 104 atoms): 254 to 1,384 s each on 16 vCPUs (AMD EPYC).", "r²SCAN optical spectrum in VASP, 3 runs (98 to 104 atoms): 769 to 916 s each on 16 vCPUs (AMD EPYC)."]}